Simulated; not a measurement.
{"series": "Fluorite oxides with 2 La on cation sites, 2 Al on cation sites and 2 anion vacancies, in a cell of 32 formula units, stress-free", "what_changes": "the host", "about": "These values are gathered from the members' own records, and the series may have further members that aren't given here. A pair of members is compared in the methods that have both. The methods disagree on it if two put it in opposite orders, each by more than any stated margin, and it's otherwise too close to tell if one is within that margin. Signs are counted likewise. A percentage is null where the mean size is within the margin. Agreement between methods doesn't show that they're right.", "quantities": [{"quantity": "the monoclinic (P2₁/c) phase's energy over the polar phase's, in meV per formula unit", "methods_and_checks": ["DFT, from structures that the learned potential PET-MAD proposed. Each semilocal functional has its own relaxations, and any other method is a single point on those of r²SCAN+rVV10. The nearest checks against measurements follow, for r²SCAN+rVV10. The tetragonal phase's energy over the monoclinic's at 0 K, against the heats of that change in hot HfO2 and ZrO2: 28% too high on 2 values (mark 30%); the change is 98% off. This missed our marks. Whether the dopants with which one lab found a high remanent polarisation (Y, La, Sr, Ba, Nd, Sm and Er) favour polar over monoclinic HfO2, at 6.25%, more than those with a low one (Al, Ga, In, Mg, Co and Ni): 42 of 42 pairs go the right way. This met our marks. The order within either group wasn't tested. Which way HfO2's phases move with more Y, Sr, Ba, Mg or Ce, against experiment: 5 of 6 go the right way. This met our marks. The wrong one is Mg's."], "members": [{"member": "Hf0.5Zr0.5O2", "note": "Its own record lists a doubt. The cell that is listed as the polar phase is strongly distorted, and lies 33% of the way to the tetragonal phase.", "r²SCAN+rVV10": -15.4, "r²SCAN": -27.2, "PBEsol": -27.8, "LDA": -17.5, "HSE06": -36.8}, {"member": "HfO2", "note": "Its own record lists a doubt. The cell that is listed as the polar phase is strongly distorted, and lies 27% of the way to the tetragonal phase.", "r²SCAN+rVV10": -19.0, "r²SCAN": -30.8, "PBEsol": -30.9, "LDA": -21.5, "HSE06": -39.2}, {"member": "ZrO2", "note": "The polar phase isn't kept in LDA. Its own record lists a doubt. The cell that is listed as the polar phase is strongly distorted, and lies 28% of the way to the tetragonal phase.", "r²SCAN+rVV10": -15.9, "r²SCAN": -25.1, "PBEsol": -28.5, "HSE06": -32.2}], "agreement": {"margin": 2.0, "all methods": {"on_each_member's_sign": {"agree": 3, "disagree": 0}, "on_each_pair's_order": {"agree": 2, "disagree": 0, "too_close_to_tell": 1}}, "r²SCAN against r²SCAN+rVV10": {"on_each_member's_sign": {"agree": 3, "disagree": 0}, "on_each_pair's_order": {"agree": 2, "disagree": 0, "too_close_to_tell": 1}, "mean_difference": -10.9, "mean_absolute_difference_as_percent_of_the_mean_size": 65.2, "mean_absolute_difference_in_changes_between_members_as_percent_of_their_mean_size": 72.2}, "PBEsol against r²SCAN+rVV10": {"on_each_member's_sign": {"agree": 3, "disagree": 0}, "on_each_pair's_order": {"agree": 2, "disagree": 0, "too_close_to_tell": 1}, "mean_difference": -12.3, "mean_absolute_difference_as_percent_of_the_mean_size": 73.4, "mean_absolute_difference_in_changes_between_members_as_percent_of_their_mean_size": 19.4}, "HSE06 against r²SCAN+rVV10": {"on_each_member's_sign": {"agree": 3, "disagree": 0}, "on_each_pair's_order": {"agree": 2, "disagree": 0, "too_close_to_tell": 1}, "mean_difference": -19.3, "mean_absolute_difference_as_percent_of_the_mean_size": 115.1, "mean_absolute_difference_in_changes_between_members_as_percent_of_their_mean_size": 141.7}, "LDA against r²SCAN+rVV10": {"on_each_member's_sign": {"agree": 2, "disagree": 0}, "on_each_pair's_order": {"agree": 1, "disagree": 0}, "mean_difference": -2.3, "mean_absolute_difference_as_percent_of_the_mean_size": 13.4, "mean_absolute_difference_in_changes_between_members_as_percent_of_their_mean_size": 11.1}}}, {"quantity": "the tetragonal (P4₂/nmc) phase's energy over the polar phase's, in meV per formula unit", "methods_and_checks": ["DFT, from structures that the learned potential PET-MAD proposed. Each semilocal functional has its own relaxations, and any other method is a single point on those of r²SCAN+rVV10. The nearest checks against measurements follow, for r²SCAN+rVV10. The tetragonal phase's energy over the monoclinic's at 0 K, against the heats of that change in hot HfO2 and ZrO2: 28% too high on 2 values (mark 30%); the change is 98% off. This missed our marks. Whether the dopants with which one lab found a high remanent polarisation (Y, La, Sr, Ba, Nd, Sm and Er) favour polar over monoclinic HfO2, at 6.25%, more than those with a low one (Al, Ga, In, Mg, Co and Ni): 42 of 42 pairs go the right way. This met our marks. The order within either group wasn't tested. Which way HfO2's phases move with more Y, Sr, Ba, Mg or Ce, against experiment: 5 of 6 go the right way. This met our marks. The wrong one is Mg's."], "members": [{"member": "Hf0.5Zr0.5O2", "note": "Its own record lists a doubt. The cell that is listed as the polar phase is strongly distorted, and lies 33% of the way to the tetragonal phase. The cell that is listed as tetragonal is so only on average. It has distorted with the cell's own period, and only 52% of the Hf and Zr that could have eight bonds keep them. An undistorted tetragonal phase would lie higher.", "r²SCAN+rVV10": -36.0, "r²SCAN": -33.1, "PBEsol": -31.0, "LDA": -40.1, "HSE06": -32.3}, {"member": "HfO2", "note": "Its own record lists a doubt. The cell that is listed as the polar phase is strongly distorted, and lies 27% of the way to the tetragonal phase. The cell that is listed as tetragonal is so only on average. It has distorted with the cell's own period, and only 29% of the Hf and Zr that could have eight bonds keep them. An undistorted tetragonal phase would lie higher.", "r²SCAN+rVV10": -44.9, "r²SCAN": -39.6, "PBEsol": -36.5, "LDA": -45.5, "HSE06": -37.9}, {"member": "ZrO2", "note": "The polar phase isn't kept in LDA. Its own record lists a doubt. The cell that is listed as the polar phase is strongly distorted, and lies 28% of the way to the tetragonal phase. The cell that is listed as tetragonal is so only on average. It has distorted with the cell's own period, and only 38% of the Hf and Zr that could have eight bonds keep them. An undistorted tetragonal phase would lie higher.", "r²SCAN+rVV10": -57.0, "r²SCAN": -50.1, "PBEsol": -48.2, "HSE06": -45.7}], "agreement": {"margin": 2.0, "all methods": {"on_each_member's_sign": {"agree": 3, "disagree": 0}, "on_each_pair's_order": {"agree": 3, "disagree": 0}}, "r²SCAN against r²SCAN+rVV10": {"on_each_member's_sign": {"agree": 3, "disagree": 0}, "on_each_pair's_order": {"agree": 3, "disagree": 0}, "mean_difference": 5.03, "mean_absolute_difference_as_percent_of_the_mean_size": 10.9, "mean_absolute_difference_in_changes_between_members_as_percent_of_their_mean_size": 19.0}, "PBEsol against r²SCAN+rVV10": {"on_each_member's_sign": {"agree": 3, "disagree": 0}, "on_each_pair's_order": {"agree": 3, "disagree": 0}, "mean_difference": 7.4, "mean_absolute_difference_as_percent_of_the_mean_size": 16.1, "mean_absolute_difference_in_changes_between_members_as_percent_of_their_mean_size": 18.1}, "HSE06 against r²SCAN+rVV10": {"on_each_member's_sign": {"agree": 3, "disagree": 0}, "on_each_pair's_order": {"agree": 3, "disagree": 0}, "mean_difference": 7.33, "mean_absolute_difference_as_percent_of_the_mean_size": 16.0, "mean_absolute_difference_in_changes_between_members_as_percent_of_their_mean_size": 36.2}, "LDA against r²SCAN+rVV10": {"on_each_member's_sign": {"agree": 2, "disagree": 0}, "on_each_pair's_order": {"agree": 1, "disagree": 0}, "mean_difference": -2.35, "mean_absolute_difference_as_percent_of_the_mean_size": 5.8, "mean_absolute_difference_in_changes_between_members_as_percent_of_their_mean_size": 39.3}}}, {"quantity": "the polar phase's gap, in eV", "methods_and_checks": ["DFT, from structures that the learned potential PET-MAD proposed. Each semilocal functional has its own relaxations, and any other method is a single point on those of r²SCAN+rVV10. The gap counts a defect's level. The nearest checks against measurements follow. The HSE06 gap, against a film of Hf0.5Zr0.5O2: 6% too high on 1 value (mark 10%). This met our marks."], "members": [{"member": "Hf0.5Zr0.5O2", "note": "Its own record lists a doubt. The cell that is listed as the polar phase is strongly distorted, and lies 33% of the way to the tetragonal phase.", "r²SCAN+rVV10": 4.03, "r²SCAN": 4.09, "PBEsol": 3.57, "LDA": 3.54, "HSE06": 5.16}, {"member": "HfO2", "note": "Its own record lists a doubt. The cell that is listed as the polar phase is strongly distorted, and lies 27% of the way to the tetragonal phase.", "r²SCAN+rVV10": 4.14, "r²SCAN": 4.23, "PBEsol": 3.67, "LDA": 3.62, "HSE06": 5.27}, {"member": "ZrO2", "note": "The polar phase isn't kept in LDA. Its own record lists a doubt. The cell that is listed as the polar phase is strongly distorted, and lies 28% of the way to the tetragonal phase.", "r²SCAN+rVV10": 4.09, "r²SCAN": 4.16, "PBEsol": 3.65, "HSE06": 5.2}], "agreement": {"margin": 0.03, "all methods": {"on_each_member's_sign": {"agree": 3, "disagree": 0}, "on_each_pair's_order": {"agree": 2, "disagree": 0, "too_close_to_tell": 1}}, "r²SCAN against r²SCAN+rVV10": {"on_each_member's_sign": {"agree": 3, "disagree": 0}, "on_each_pair's_order": {"agree": 3, "disagree": 0}, "mean_difference": 0.0733, "mean_absolute_difference_as_percent_of_the_mean_size": 1.8, "mean_absolute_difference_in_changes_between_members_as_percent_of_their_mean_size": 27.3}, "PBEsol against r²SCAN+rVV10": {"on_each_member's_sign": {"agree": 3, "disagree": 0}, "on_each_pair's_order": {"agree": 2, "disagree": 0, "too_close_to_tell": 1}, "mean_difference": -0.457, "mean_absolute_difference_as_percent_of_the_mean_size": 11.2, "mean_absolute_difference_in_changes_between_members_as_percent_of_their_mean_size": 27.3}, "HSE06 against r²SCAN+rVV10": {"on_each_member's_sign": {"agree": 3, "disagree": 0}, "on_each_pair's_order": {"agree": 3, "disagree": 0}, "mean_difference": 1.12, "mean_absolute_difference_as_percent_of_the_mean_size": 27.5, "mean_absolute_difference_in_changes_between_members_as_percent_of_their_mean_size": 18.2}, "LDA against r²SCAN+rVV10": {"on_each_member's_sign": {"agree": 2, "disagree": 0}, "on_each_pair's_order": {"agree": 1, "disagree": 0}, "mean_difference": -0.505, "mean_absolute_difference_as_percent_of_the_mean_size": 12.4, "mean_absolute_difference_in_changes_between_members_as_percent_of_their_mean_size": 27.3}}}, {"quantity": "the barrier on the lowest free path found, in meV per formula unit", "methods_and_checks": ["DFT, from structures that the learned potential PET-MAD proposed. Each semilocal functional has its own relaxations, and any other method is a single point on those of r²SCAN+rVV10. A barrier is its top over the starting state, so it leaves out the larger climb from any lower structure on the way. On a free path the rows of atoms needn't reverse in step, so its barrier depends on the cell's size. The main method is r²SCAN+rVV10. The other methods have only the saddle that is highest in the main one. Barriers have no measured values. The nearest checks against measurements follow, for r²SCAN+rVV10. The steepest slope of a uniform reversal's energy against its polarisation, on the route where it's least, against the coercive fields along c of (111) HfO2 films with Ce, Y or Zr: 7.7 times as large on 5 values (mark 50%). This missed our marks. Films switch by nuclei and moving walls."], "members": [{"member": "Hf0.5Zr0.5O2", "note": "Not every route had a reversed state to search towards. The free path began as the route with the layers changing roles. Its own record lists a doubt. The cell that is listed as the polar phase is strongly distorted, and lies 33% of the way to the tetragonal phase. On the route with the layers changing roles, in r²SCAN+rVV10, r²SCAN, PBEsol and LDA, an atom ends on another site than its own, as when it fills a vacancy. That hop is part of the route's energies and of the charge that it moves. In PET-MAD the free path passes through a structure 31 meV per formula unit below both polar states. The barrier that is given counts from the start, and the climb out of that structure is larger.", "r²SCAN+rVV10": 5.5, "r²SCAN": 5.0, "PBEsol": 9.8, "LDA": 10.8, "HSE06": 7.2}, {"member": "HfO2", "note": "Not every route had a reversed state to search towards. The free path began as the route with the layers changing roles. Its own record lists a doubt. The cell that is listed as the polar phase is strongly distorted, and lies 27% of the way to the tetragonal phase. On the route with the layers changing roles, in r²SCAN+rVV10, r²SCAN, PBEsol and LDA, an atom ends on another site than its own, as when it fills a vacancy. That hop is part of the route's energies and of the charge that it moves. In PET-MAD the free path passes through a structure 31 meV per formula unit below both polar states. The barrier that is given counts from the start, and the climb out of that structure is larger.", "r²SCAN+rVV10": 9.6, "r²SCAN": 9.9, "PBEsol": 13.4, "LDA": 13.4, "HSE06": 12.0}, {"member": "ZrO2", "note": "No value, for a reason that its own record gives."}], "agreement": {"margin": 2.0, "all methods": {"on_each_member's_sign": {"agree": 2, "disagree": 0}, "on_each_pair's_order": {"agree": 1, "disagree": 0}}, "r²SCAN against r²SCAN+rVV10": {"on_each_member's_sign": {"agree": 2, "disagree": 0}, "on_each_pair's_order": {"agree": 1, "disagree": 0}, "mean_difference": -0.1, "mean_absolute_difference_as_percent_of_the_mean_size": 5.3, "mean_absolute_difference_in_changes_between_members_as_percent_of_their_mean_size": 19.5}, "PBEsol against r²SCAN+rVV10": {"on_each_member's_sign": {"agree": 2, "disagree": 0}, "on_each_pair's_order": {"agree": 1, "disagree": 0}, "mean_difference": 4.05, "mean_absolute_difference_as_percent_of_the_mean_size": 53.6, "mean_absolute_difference_in_changes_between_members_as_percent_of_their_mean_size": 12.2}, "LDA against r²SCAN+rVV10": {"on_each_member's_sign": {"agree": 2, "disagree": 0}, "on_each_pair's_order": {"agree": 1, "disagree": 0}, "mean_difference": 4.55, "mean_absolute_difference_as_percent_of_the_mean_size": 60.3, "mean_absolute_difference_in_changes_between_members_as_percent_of_their_mean_size": 36.6}, "HSE06 against r²SCAN+rVV10": {"on_each_member's_sign": {"agree": 2, "disagree": 0}, "on_each_pair's_order": {"agree": 1, "disagree": 0}, "mean_difference": 2.05, "mean_absolute_difference_as_percent_of_the_mean_size": 27.2, "mean_absolute_difference_in_changes_between_members_as_percent_of_their_mean_size": 17.1}}}]}